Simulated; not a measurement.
{"what": "The least recoil energy that knocks GeH₂ off a surface, as in sputtering and in the ion step of plasma atomic layer etching", "surface": "Si₀.₅Ge₀.₅(100)-(2×1), with one H on each dimer atom, then modified (added HF: 3 in the cell, or 2.4 per nm²)", "kick": "It's given to the group GeH₂, led by its Ge, along the outward normal.", "series": "Other records change the material, its ending, the modifier, its coverage, the kicked atoms or the angle.", "method": "Born–Oppenheimer molecular dynamics in plane-wave PAW DFT, with r²SCAN in VASP, a cutoff of 400 eV and no dipole correction. It has a shifted 2×2 mesh, Gaussian smearing of 0.08 eV, whose free energy it follows, and the PAW files F, Ge, H and Si.", "search": "The kicked atoms are given one common velocity, and the rest start still, at 0 K. Velocity Verlet moves them on VASP's forces, with no thermostat and a time step that keeps each move under about 0.1 Å. As bonds stretch, the electrons are solved again from spin-polarised starts, and a lower state is taken. A trial near the threshold then goes back to about where that state became the lower. The energy that it still gains is added to the outward motion of the kicked atoms and their ligands. A trial ends once the leading atom has turned back, or has come clear, with whatever it carries, by 2.5 Å more than the covalent radii's sum and at least 4 Å, or by 0.8 Å less once it's over the whole slab and pulled by under 0.2 eV/Å. One that does neither in 1.6 ps or 700 steps, or that nears the slab's next image, counts as not leaving. One that is clear counts as leaving if it has energy to spare. That is its kinetic energy along the normal, less the binding that remains and the numerical drift of the total energy, of which a hot molecule, or one with atoms that weren't kicked, is charged only its rise's share. The binding comes from the slab and the fragment calculated apart, each neutral and as it stands. Kicks are tried until one that takes it off and one that doesn't lie within 6%. That assumes that a stronger kick never does less, which can fail where the atom runs into others or can take them with it. Where that seemed likely, a weaker kick was tried too.", "limits": "This is one site and one direction, and counts only the first flight. What leaves is taken to be neutral, and the electrons stay in their lowest state that was found. Their total spin is free to change, which a real flight may be too quick for, and would then cost more. There are no vibrations, which would spread the threshold, and no spin–orbit coupling, which would lower it for a heavy open-shell atom. It isn't the ion energy at which sputtering begins, since an ion passes on only part of its energy, and that has to be turned outwards.", "check_against_measurements": "Three thresholds in r²SCAN were checked against electron-beam damage. A threshold's largest part is the energy to free an atom, which was checked by 24 elements' cohesive energies, without zero-point or spin–orbit terms. In r²SCAN those are a mean of 0.36 eV (6%) off, and the differences between elements 0.51 eV (25%), of which 94% have the right sign. The three thresholds meet the marks that were set beforehand, and those differences miss theirs, of 20%. Neither check has a surface of this sort, so it's unchecked.", "slab": "F₃Ge₂₈H₂₇Si₂₈, over 122 Å². The slab was cut from the bulk crystal, with 7 atomic layers and an H-capped back. The lowest 2 layers and their H are held. Of the surface before its modification: The alloy is one random arrangement, with each layer half Ge and every dimer Si–Ge, whereas Ge gathers at a real face. The modified layer is the lowest, in r²SCAN+rVV10 in our DFT code, of those that learned potentials proposed after 4,929 trial structures. A plasma leaves a layer that is less ordered, and often thicker. Its lattice is r²SCAN+rVV10's, from our DFT code. Its free atoms were relaxed in r²SCAN in VASP, to a largest force of 0.03 eV/Å.", "threshold_in_r²SCAN": {"eV": 5.49, "between_eV": [5.346, 5.64], "found": "as the middle of those two kicks, to within 2.7%", "the_Ge_leaves_just_above_it_as": "GeH₂", "ratio_to_the_frozen_removal_energy": 1.24}, "the_kicked_atoms": {"about": "In r²SCAN, before the kick. Bonds are judged by distance, up to 1.25 times the covalent radii's sum, but none is counted between a compound's cations, and only one for an H on a non-metal. Bader's charges scatter by about 0.1 e between like atoms, and divide a bond between the host's own atoms unreliably.", "kicked_mass_Da": 74.6, "depth_of_the_Ge_under_the_highest_atom_Å": 2.98, "bonds_to_the_rest_Å": {"Ge–Si": [2.39], "Ge–Ge": [2.43]}, "bonds_within_the_group_Å": {"Ge–H": [1.54, 1.54]}, "Bader_charges_e": {"the_kicked_Ge": 0.45, "the_whole_group": -0.11, "mean_of_the_atoms_that_hold_it": {"Ge": -0.14, "Si": 0.16}}, "the_slab's_gap_on_these_k_points_eV": 1.86}, "frozen_removal_energy": {"about": "The energy to take the kicked atoms far away with every atom frozen, theirs and the slab's, as single points on the r²SCAN structure. The slab and the free atoms are each neutral, and each the lowest that a few starting spins led to. The other methods start from r²SCAN's electronic states, and only rVV10 has long-range dispersion. Nothing relaxes, so it's more than a desorption energy.", "eV": {"r²SCAN": 4.42, "r²SCAN+rVV10": 4.61, "PBEsol": 4.4, "RPBE": 3.62, "HSE06": 4.4}, "the_methods": "agree that it costs energy", "spread_eV": 0.99, "spread_%_of_r²SCAN's": 22.3, "moments_in_r²SCAN_μB": {"free GeH₂": 0, "the slab that is left": 0.0}}, "trials_in_r²SCAN": [{"kick_eV": 5.346, "outcome": "the Ge turned back", "after_fs": 226, "steps_calculated": 151, "highest_rise_of_the_group's_centre_Å": 2.27, "drift_of_the_total_energy_%_of_the_kick": -0.1}, {"kick_eV": 5.64, "outcome": "GeH₂ leaves", "after_fs": 442, "steps_calculated": 295, "highest_rise_of_the_group's_centre_Å": 3.99, "kinetic_energy_along_the_normal_eV": 0.05, "binding_that_remains_eV": 0.01, "spare_eV": 0.05, "gained_by_changes_of_spin_state_eV": 0.01, "drift_of_the_total_energy_%_of_the_kick": -0.1}, {"kick_eV": 5.95, "outcome": "GeH₂ leaves", "after_fs": 235, "steps_calculated": 157, "highest_rise_of_the_group's_centre_Å": 3.86, "kinetic_energy_along_the_normal_eV": 0.42, "binding_that_remains_eV": 0.02, "spare_eV": 0.4, "gained_by_changes_of_spin_state_eV": 0.02, "drift_of_the_total_energy_%_of_the_kick": 0.0}, {"kick_eV": 6.484, "outcome": "GeH₂ leaves", "after_fs": 165, "steps_calculated": 111, "highest_rise_of_the_group's_centre_Å": 3.64, "kinetic_energy_along_the_normal_eV": 0.95, "binding_that_remains_eV": 0.04, "spare_eV": 0.91, "gained_by_changes_of_spin_state_eV": 0.02, "drift_of_the_total_energy_%_of_the_kick": 0.1}], "the_slowest_flight_that_left": {"about": "In r²SCAN, after the kick of 5.64 eV. The rise, the kinetic energy and the pull are along the normal, for the centre of mass of the kicked atoms with any ligands that hung on them, less any that have broken away. Their moment is that within the PAW spheres, which hold only part of it.", "columns": ["fs", "rise_Å", "kinetic_energy_eV", "the_cell's_potential_energy_eV", "pull_back_eV_per_Å", "moment_μB"], "rows": [[14.8, 0.55, 4.74, 0.86, 2.78, 0.0], [29.8, 1.03, 3.23, 2.15, 3.3, 0.0], [49.3, 1.51, 1.67, 3.45, 3.05, 0.0], [80.8, 2.0, 0.54, 4.27, 1.2, 0.0], [137.8, 2.51, 0.2, 4.61, 0.48, 0.0], [223.3, 3.0, 0.11, 4.63, 0.03, 0.0], [323.8, 3.51, 0.08, 4.64, 0.08, 0.0]], "hardest_pull_eV_per_Å": 3.3, "at_a_rise_of_Å": 1.07, "as_GeH₂_comes_clear": {"angle_from_the_normal_deg": 5, "kinetic_energy_of_its_sideways_motion_eV": 0.0, "kinetic_energy_of_its_rotation_and_vibration_eV": 0.05, "kinetic_energy_of_the_slab_eV": 0.81, "largest_move_of_an_atom_of_the_slab_Å": 0.52}}, "tests_of_the_method": {"The frozen removal energy in r²SCAN on a Γ-centred 3×3 mesh": {"eV": 4.41, "difference_eV": 0.0, "difference_%": -0.1}}, "structure": {"about": "In Å, with atoms counted from 0.", "cell": [[11.067, 0.0, 0.0], [0.0, 11.067, 0.0], [0.0, 0.0, 26.2]], "symbols": ["Si", "Si", "Ge", "Si", "Ge", "Si", "Ge", "Ge", "Ge", "Si", "Ge", "Si", "Si", "Si", "Ge", "Ge", "H", "H", "H", "H", "H", "H", "H", "H", "H", "H", "H", "H", "H", "H", "H", "H", "Si", "Ge", "Ge", "Si", "Ge", "Si", "Si", "Ge", "Si", "Ge", "Si", "Ge", "Si", "Ge", "Ge", "Si", "Ge", "Si", "Si", "Ge", "Si", "Ge", "Ge", "Si", "Ge", "Si", "Ge", "Ge", "Ge", "Si", "Si", "Si", "Si", "Si", "H", "H", "F", "H", "H", "H", "H", "Si", "Si", "Ge", "Ge", "Ge", "Ge", "H", "H", "F", "F", "H", "H", "H"], "positions": [[8.3, 5.533, 2.959], [0.0, 8.3, 2.959], [8.3, 0.0, 2.959], [0.0, 2.767, 2.959], [2.767, 5.533, 2.959], [5.533, 8.3, 2.959], [2.767, 0.0, 2.959], [5.533, 2.767, 2.959], [9.683, 4.15, 4.343], [1.383, 6.917, 4.343], [9.683, 9.683, 4.343], [1.383, 1.383, 4.343], [4.15, 4.15, 4.343], [6.917, 6.917, 4.343], [4.15, 9.683, 4.343], [6.917, 1.383, 4.343], [7.483, 4.721, 2.046], [9.133, 6.326, 2.044], [0.831, 9.102, 2.049], [10.237, 7.505, 2.044], [7.467, 10.225, 2.018], [9.121, 0.841, 2.006], [10.257, 1.954, 2.036], [0.807, 3.582, 2.037], [3.584, 6.371, 2.0], [1.93, 4.685, 2.029], [6.342, 9.119, 2.042], [4.724, 7.488, 2.036], [1.928, 10.234, 2.017], [3.598, 0.842, 2.015], [6.372, 3.599, 2.017], [4.704, 1.916, 2.021], [0.055, 5.527, 5.705], [2.723, 8.29, 5.756], [11.072, 0.025, 5.77], [2.731, 2.79, 5.67], [5.552, 5.529, 5.724], [8.275, 8.295, 5.693], [5.541, 11.046, 5.715], [8.331, 2.754, 5.791], [1.378, 4.129, 7.095], [4.158, 6.922, 7.181], [1.355, 9.675, 7.137], [4.092, 1.351, 7.017], [6.965, 4.189, 7.103], [9.701, 6.929, 7.036], [6.911, 9.665, 7.143], [9.725, 1.401, 7.2], [2.753, 5.477, 8.563], [5.526, 8.302, 8.588], [2.731, 11.018, 8.431], [5.528, 2.779, 8.352], [8.322, 5.589, 8.422], [11.035, 8.316, 8.548], [8.331, 11.082, 8.589], [0.048, 2.774, 8.52], [4.232, 4.078, 9.938], [4.123, 9.749, 9.853], [6.814, 1.43, 9.9], [9.68, 4.218, 9.851], [1.367, 6.905, 9.969], [9.604, 9.608, 9.965], [1.496, 1.399, 9.812], [5.005, 0.458, 11.122], [11.149, 5.414, 11.302], [-2.634, 13.681, 13.25], [10.423, 10.369, 10.937], [12.079, 4.417, 11.898], [-1.84, 12.306, 13.133], [1.909, 9.244, 12.202], [0.64, 11.677, 10.731], [10.433, 6.1, 12.403], [5.371, 0.068, 12.512], [6.92, 6.842, 9.839], [6.05, 5.073, 11.109], [8.097, 8.322, 11.265], [7.768, 3.322, 11.115], [2.79, 8.377, 11.281], [3.294, 2.206, 11.163], [2.862, 2.555, 12.6], [7.053, 9.286, 11.869], [-3.836, 13.424, 14.256], [-1.651, 14.712, 13.959], [3.715, 7.535, 12.185], [8.793, 7.615, 12.436], [5.732, 5.461, 12.511]], "held_atoms": [0, 1, 2, 3, 4, 5, 6, 7, 8, 9, 10, 11, 12, 13, 14, 15, 16, 17, 18, 19, 20, 21, 22, 23, 24, 25, 26, 27, 28, 29, 30, 31], "kicked_atoms": [77, 69, 83], "direction_of_the_kick": [0, 0, 1], "moves_of_over_0.2_Å_by_the_end_of_the_trial_at_5.64_eV": {"Ge 43": [-0.03, -0.06, 0.22], "Ge 48": [0.13, 0.06, -0.15], "Si 57": [-0.36, -0.32, -0.04], "Ge 60": [0.35, 0.33, -0.19], "Si 63": [-0.19, -0.23, -0.1], "Si 64": [0.23, 0.33, -0.13], "Si 65": [-0.17, 0.19, 0.11], "H 67": [0.21, 0.28, -0.18], "F 68": [-0.2, 0.17, 0.27], "H 69": [0.43, 0.67, 3.02], "H 70": [-0.22, 0.09, -0.02], "H 71": [0.24, 0.24, -0.08], "H 72": [-0.15, -0.12, -0.08], "Ge 75": [0.01, -0.09, -0.21], "Ge 77": [0.06, 0.02, 4.01], "H 80": [0.0, -0.11, -0.2], "F 81": [-0.29, 0.23, -0.06], "F 82": [-0.28, 0.2, 0.22], "H 83": [0.65, 1.38, 3.04], "H 84": [0.04, -0.03, -0.2]}}, "run_times": ["r²SCAN relaxation in VASP (86 atoms): 985 s on 32 vCPUs (Intel Xeon).", "single point in VASP (r²SCAN), 7 runs (83 to 86 atoms): 57 to 1,121 s each on 32 vCPUs (AMD EPYC, Intel Xeon).", "single points of a free atom or molecule in VASP, in several spin states (r²SCAN), 4 runs (3 atoms): 46 to 93 s each on 16 vCPUs (AMD EPYC, Intel Xeon).", "a leg of a r²SCAN trajectory in VASP, 9 runs (86 atoms): 2,374 to 4,752 s each on 32 vCPUs (AMD EPYC, Intel Xeon).", "single points in VASP (r²SCAN, r²SCAN+rVV10, PBEsol, RPBE), 2 runs (83 to 86 atoms): 231 to 348 s each on 32 vCPUs (AMD EPYC, Intel Xeon).", "single points of a free atom or molecule in VASP, in several spin states (r²SCAN, r²SCAN+rVV10, PBEsol, RPBE) (3 atoms): 88 s on 16 vCPUs (Intel Xeon).", "r²SCAN single point in VASP, with Bader's charges by critic2 (86 atoms): 108 s on 32 vCPUs (Intel Xeon).", "single points in VASP (r²SCAN, HSE06), 2 runs (83 to 86 atoms): 1,231 to 2,211 s each on 32 vCPUs (AMD EPYC, Intel Xeon).", "single points of a free atom or molecule in VASP, in several spin states (r²SCAN, HSE06) (3 atoms): 72 s on 16 vCPUs (AMD EPYC)."]}